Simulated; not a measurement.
{"formula": "BiInSe3", "space_group": "Cmc2_1", "property": "quasiparticle band gap", "method": {"name": "G₀W₀ from r²SCAN, without phonons or spin–orbit coupling, but for the values that name the coupling", "program": "dft", "known_error": "In our tests on nine simple compounds of Tl, Pb or Bi, G₀W₀ from r²SCAN was 0.3 eV too wide on average with spin–orbit coupling."}, "notes": ["For the gap with spin–orbit coupling, each band edge is moved as the coupling moves it in r²SCAN.", "The DFT code gives the quasiparticle levels, and our own scripts extrapolate them in plane waves and k-points and interpolate them onto a denser mesh of k-points.", "Coordinates of k are in the reciprocal axes of the conventional cell."], "caution": "The crystal's structure or ground state is in some doubt; see the notes after the results.", "values": {"band_gap_eV": 1.56, "gap_type": "indirect", "valence_top_at": "near k = (0.2, 1, 0)", "conduction_bottom_at": "near k = (0, 0.45, 0)", "least_direct_gap_eV": 1.92, "least_direct_gap_at": "near k = (0, 0.45, 0)", "numerical_error_eV": 0.06, "quasiparticle_weight_at_valence_top": 0.76, "quasiparticle_weight_at_conduction_bottom": 0.78, "gap_between_the_same_states_in_r²SCAN_eV": 1.24, "gap_between_the_same_states_with_bare_exchange_eV": 5.5, "band_gap_with_spin_orbit_eV": 1.26, "least_direct_gap_with_spin_orbit_eV": 1.63}, "measured": ["Measured on InBiSe3 (alloy, R-3m): band gap 0.85 eV (film, optical)."], "structure": {"cell": {"a": 3.973, "b": 20.005, "c": 7.055}, "sites": [["Bi", "4a", 0, 0.1527, 0], ["In", "4a", 0, 0.3497, 0.0138], ["Se", "4a", 0, 0.0824, 0.3436], ["Se", "4a", 0, 0.2397, 0.6437], ["Se", "4a", 0, 0.4256, 0.3335]], "relaxed_in": "r²SCAN+rVV10", "starting_structure": "a calculated one from the Alexandria database"}, "ground_state": {"method": "r²SCAN+rVV10", "program": "dft", "energy_above_hull_meV_per_atom": 24, "band_gap_eV": 1.23, "band_gap_with_spin_orbit_eV": 0.93, "magnetic_order": "none"}, "notes_on_the_results": {"notes": ["G₀W₀ starts from r²SCAN without rVV10, whose gap on this structure is 1.24 eV.", "On 36 k-points, with the screening and the empty bands cut off at 100 eV, G₀W₀'s gap is an unconverged 1.51 eV. Extrapolating the mesh, from 10 and 36 points, changes that by −0.01 eV. Extrapolating the basis, by runs with harder PAW files and cutoffs of up to 260 eV on a coarser mesh, and by a remainder that is fitted to higher cutoffs in small cells, changes it by +0.05 eV. An edge lies between the mesh's points, where the correction is interpolated. The numerical error is about ±0.06 eV, mostly from the basis.", "The remaining notes are on the crystal's structure and ground state.", "Another structure of this formula, one built by analogy in space group P2_1/m, lies 22 meV per atom below the crystal."]}, "run_times": {"this_property": ["G₀W₀@r²SCAN quasiparticle energies with their ground state, 4 runs (10 atoms): from 12 s (4 k-points, 713 bands, 100 eV screening cutoff) to 1.9 min (4 k-points, 1,441 bands, 165 eV screening cutoff) on 4 vCPUs (Intel Xeon), summing to 3.4 min.", "G₀W₀@r²SCAN quasiparticle energies with their ground state, 2 runs (10 atoms): 51 s (4 k-points, 2,761 bands, 260 eV screening cutoff) and 89 s (36 k-points, 713 bands, 100 eV screening cutoff) on 16 vCPUs (Intel Xeon).", "r²SCAN+rVV10 single point with band energies, 2 runs (10 atoms, 36 k-points): 13 s (bands at 4 k-points) and 14 s (bands at 13 k-points) on 4 vCPUs (Intel Xeon).", "r²SCAN single point, 2 runs (10 atoms): 12 s (36 k-points) and 31 s (144 k-points) on 4 vCPUs (AMD EPYC).", "r²SCAN single point with band energies, 2 runs (10 atoms, 36 k-points): 19 s (bands at 15 k-points) and 38 s (bands at 66 k-points) on 4 vCPUs (AMD EPYC).", "r²SCAN+SOC single point with band energies (10 atoms, 36 k-points, with a search for the band edges over many further k-points): 34 s on 16 vCPUs (Intel Xeon).", "r²SCAN single point with band energies (10 atoms, 36 k-points, bands at 3 k-points): 14 s on 4 vCPUs (Intel Xeon).", "Together these used 69 vCPU-minutes."]}}